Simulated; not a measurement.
{"formula": "ScSb3Te6", "space_group": "R-3m", "property": "point defect", "of": {"defect": "Sc on Sb's site"}, "method": {"name": "HSE06 supercell at one k-point, with the atoms relaxed from where r²SCAN+rVV10 left them after a search in PBEsol, and corrected for its size, with r²SCAN+rVV10's changes of energy in a larger supercell of 120 atoms", "program": "VASP 6.6.1, with our DFT code for the band gap and the permittivities, and pydefect 0.10.1 for the correction", "known_error": "This sort of defect wasn't checked systematically, but donors' levels deeper than 0.1 eV were 0.3 eV from measured ones on average, and anion vacancies' 0.5 eV; those tests had no larger supercell and no relaxation in the hybrid."}, "notes": ["Charges from +2 to −2 were calculated, in a supercell of 60 atoms whose images lie 11.5 Å apart. There, at one mean-value k-point, away from Γ, VASP relaxed 30 defect structures with PBEsol, and then, with r²SCAN+rVV10, the best at each charge that the defect held. A relaxation stops, often at its first step in the second functional, once it is predicted to gain under 4 meV more in the first or 8 meV in the second, and that gain is counted. One that runs out of steps may have up to 50 meV left. The size correction (after Kumagai and Oba) uses a static permittivity of 17 to 76 by axis.", "Where Sc has a partly filled d or f shell, its levels are less sure, since its starting structures and spins are r²SCAN's, and a hybrid too can misplace such a shell.", "An electron that might trap itself beside it wasn't sought. Only the nearest neighbours are listed, so longer bonds may be left out.", "The remaining notes are on the crystal's structure and ground state.", "Without spin–orbit coupling, a narrow gap in r²SCAN+rVV10 of a compound of Sb, Te, Hg or Tl can be too wide as well as too narrow."], "values": {"host_band_gap_eV": 1.02, "stable_charges": [0], "transition_levels": []}, "structure": {"cell": {"a": 8.486, "c": 31.159}, "sites": [["Sc", "6c", 0, 0, 0.3897], ["Sb", "18h", 0.166, 0.834, 0.9348], ["Te", "3a", 0, 0, 0], ["Te", "6c", 0, 0, 0.2133], ["Te", "9e", 0.5, 0, 0], ["Te", "18h", 0.1575, 0.8425, 0.5524]], "relaxed_in": "r²SCAN+rVV10", "starting_structure": "an ordered model of a disordered alloy, made by putting other elements into a structure from the Materials Project or the Crystallography Open Database and relaxing it with the learned potential PET-OMat"}, "ground_state": {"method": "r²SCAN+rVV10", "program": "our DFT code", "energy_above_hull_meV_per_atom": 8, "magnetic_order": "none"}, "notes_on_the_results": {"notes": ["VASP then relaxed the perfect cell and one of the defect's structures in HSE06, on the same lattice but without dispersion forces. The perfect cell's atoms moved by up to 0.07 Å, which gained 0.12 eV, and the defect's structures were given the same moves beforehand. The valence-band top is the perfect cell's highest level, moved by r²SCAN's step from its k-point to the true top. The gap of 1.02 eV is HSE06's by our DFT code on r²SCAN's structure, plus the 0.04 eV by which relaxing widened it at the cell's k-point. These values leave out spin–orbit coupling, which narrows the ground state's gap by 0.08 eV.", "With r²SCAN+rVV10, VASP also relaxed the states that are stable or nearly so in a larger supercell, of 120 atoms whose images lie 16.6 Å apart, and corrected them likewise. That changed their energies by −0.14 eV at 0. HSE06 wasn't run in that cell, and its energies at those charges are given the same changes.", "The defect is neutral at every Fermi level, with no level found in the gap. No positive state was found to be stable in the gap. No negative state was found to be stable in the gap.", "Counting from the valence-band top, the study from r²SCAN+rVV10's energies, in HSE06's gap of 0.98 eV on r²SCAN's structure, has no level in the gap.", "At a charge of 0, it has 6 Te at 2.92 to 3.01 Å, where Sb had 6 Te at 2.92 to 3.17 Å.", "The defect's own relaxation in HSE06 gained 0.01 eV at 0."]}, "run_times": {"this_property": ["Our DFT code, r²SCAN single point (20 atoms, 16 k-points): 10 s on 4 vCPUs (AMD EPYC).", "Our DFT code, r²SCAN single point (20 atoms, 108 k-points): 12 s on 16 vCPUs (AMD EPYC).", "Our DFT code, r²SCAN single point with band energies, 2 runs (20 atoms, 49 k-points): 12 s (bands at 19 k-points) and 15 s (bands at 39 k-points) on 16 vCPUs (AMD EPYC).", "Our DFT code, r²SCAN single point with band energies (20 atoms, 36 k-points, bands at 4 k-points): 14 s on 4 vCPUs (AMD EPYC).", "Our DFT code, HSE06 single point with band energies (20 atoms, 25 k-points, bands at 4 k-points): 2.4 min on 32 vCPUs (AMD EPYC).", "Our DFT code, r²SCAN DFPT Γ-point phonons, permittivity and Born charges with their ground state (20 atoms, 49 k-points, 196-point k-mesh for the density and further k-points of its own for the field's response): 9.3 min on 16 vCPUs (AMD EPYC).", "pydefect, finite-size charge corrections, 29 runs: 2 to 3 s each on 4 vCPUs (AMD EPYC), summing to 62 s.", "Its runs, timed or not, include those on the perfect crystal, and the semilocal search for the defect's structures."]}}